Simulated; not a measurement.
{"formula": "K3Ba2RuO6", "space_group": "C2/m", "property": "relaxed structure and formation energy", "method": {"name": "r²SCAN", "program": "dft", "known_error": "On oxides and halides in our tests, it missed measured formation enthalpies by 0.07 eV per atom and volumes by 1% on average. Its competing phases and elements may have used any of our builds. Put on one zero, their energies agreed within 0.13 meV per atom in nine of ten, but about one magnetic run in fifty ended in another state."}, "notes": ["A learned potential took the relaxation's first steps, and DFT finished it. No distortion of lower symmetry was looked for, except any that an order of spins or orbitals brings, so the crystal may be unstable against one.", "The hull is built from a list of measured and predicted phases of these elements, in the same method. Most of those were relaxed by a learned potential and then loosely by DFT, which in a few left the potential's cell as it was.", "In our tests the cohesive energies of 22 transition metals missed by 0.4 eV per atom on average, and a compound carries its elements' errors in proportion.", "A label such as K1 counts that element's sites, in the structure's order.", "The formation energy is relative to bcc K, bcc Ba, hcp Ru and O₂ molecules.", "Our list of phases has no other structure of this formula, so none was compared.", "Its gap is called direct or indirect in the zone of the magnetic cell, which is twice as large as the crystal's primitive cell and folds its bands.", "The calculation leaves out spin–orbit coupling, which is strong on Ru, and can change or remove the moments, and with them the order and any gap.", "r²SCAN can choose the wrong magnetic order, or give one to a crystal that really has none."], "caution": "Some of these results are doubtful; see the notes after them.", "structure": {"cell": {"a": 6.32, "b": 11.029, "c": 6.427, "beta": 109.2}, "sites": [["K", "2a", 0, 0, 0], ["K", "4g", 0, 0.3467, 0], ["Ba", "4h", 0, 0.1679, 0.5], ["Ru", "2d", 0, 0.5, 0.5], ["O", "4i", 0.2989, 0, 0.686], ["O", "8j", 0.1933, 0.3705, 0.6925]], "relaxed_in": "r²SCAN", "before_relaxation": {"source": "a calculated one from the Alexandria database", "space_group": "C2/m", "cell": {"a": 6.399, "b": 11.183, "c": 6.535, "beta": 108.92}, "sites": [["K", "2a", 0, 0, 0], ["K", "4g", 0, 0.3495, 0], ["Ba", "4h", 0, 0.168, 0.5], ["Ru", "2d", 0, 0.5, 0.5], ["O", "4i", 0.297, 0, 0.6862], ["O", "8j", 0.1934, 0.3702, 0.6926]]}}, "values": {"formation_energy_eV_per_atom": -1.909, "energy_above_hull_meV_per_atom": 36, "cohesive_energy_eV_per_atom": 4.41, "band_gap_eV": 1.66, "gap_is_direct": false, "least_direct_gap_eV": 1.68, "density_g_per_cm3": 4.62, "volume_Å3_per_atom": 17.63, "magnetic_order": "antiferromagnetic", "kind_of_order_is_decided_in_this_method": true, "net_moment_μB_per_formula_unit": 0.0, "dimensions_of_bonding": 3, "is_polar": false, "nearest_neighbours_Å": {"Ru–O": 2.01, "K–O": 2.62, "Ba–O": 2.63}, "neighbours": {"K1": "6 O (4 at 2.68 and 2 at 3.19 Å)", "K2": "6 O (2 at 2.62, 2 at 2.66 and 2 at 3.30 Å)", "Ba": "6 O (2 at 2.63 and 4 at 2.65 Å)", "Ru": "6 O (2 at 2.01 and 4 at 2.02 Å) [RuO₆ octahedron]", "O1": "1 Ru at 2.01 Å, 3 K (2 at 2.62 and 1 at 3.19 Å) and 2 Ba at 2.63 Å", "O2": "1 Ru at 2.02 Å, 2 Ba at 2.65 Å and 3 K (1 at 2.66, 1 at 2.68 and 1 at 3.30 Å)"}, "shortest_distances_of_other_pairs_Å": {"K–K": 3.38, "K–Ru": 3.63, "Ba–Ba": 3.64, "Ba–Ru": 3.66, "K–Ba": 3.7}, "lowest_mixture_of_other_formulas": [{"formula": "KBa3RuO6", "space_group": "R-3c", "share_of_atoms": 0.611, "formation_energy_eV_per_atom": -2.312, "structure_is_by_analogy": true}, {"formula": "K4RuO5", "space_group": "P-1", "share_of_atoms": 0.139, "formation_energy_eV_per_atom": -1.508, "structure_is_by_analogy": true}, {"formula": "K2O", "space_group": "Fm-3m", "share_of_atoms": 0.125, "formation_energy_eV_per_atom": -1.167, "structure_is_from": "the Materials Project"}, {"formula": "K4RuO4", "space_group": "I4/m", "share_of_atoms": 0.125, "formation_energy_eV_per_atom": -1.415, "structure_is_from": "our own calculations"}], "energy_above_that_mixture_meV_per_atom": 36}, "notes_on_the_results": {"notes": ["Through its 6 O, Ba shares edges with 3 Ba and 3 Ru. Through its 6 O, Ru shares edges with 6 Ba. That count leaves out K.", "Without a U, the gap in r²SCAN of a compound with moments on an open d shell can be several times too narrow."]}, "run_times": {"relaxation_and_ground_state": ["The learned potential PET-MAD, first guess at the structure, which DFT may not use (12 atoms): 9 s on 4 vCPUs (Intel Xeon).", "r²SCAN single point, 9 runs: from 10 s (12 atoms, 45 k-points, light settings) to 25 s (12 atoms, 48 k-points, spin-polarised, light settings) on 4 vCPUs (Intel Xeon), summing to 2.5 min.", "r²SCAN single point, 4 runs (spin-polarised): from 7 s (24 atoms, 24 k-points, light settings) to 25 s (24 atoms, 96 k-points) on 16 vCPUs (Intel Xeon), summing to 60 s.", "r²SCAN relaxation (12 atoms, 45 k-points, spin-polarised, 5 steps): 9 s on 16 vCPUs (Intel Xeon).", "r²SCAN single point with band energies, 3 runs (24 atoms, 96 k-points, spin-polarised): from 37 s (bands at 55 k-points) to 47 s (bands at 81 k-points) on 16 vCPUs (Intel Xeon), summing to 2.1 min.", "Together these used 62 vCPU-minutes."]}}